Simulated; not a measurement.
{"series": "Si–Si + H₂O → Si–OH + H–Si, at the vacancy that O107 leaves in a stack of HfO₂/SiO₂ on Si(001), and in stacks of the same bonding, by the channel's share of Ge", "what_changes": "the channel's share of Ge", "about": "These values are gathered from the members' own records, and the series may have further members that aren't given here. A pair of members is compared in the methods that have both. The methods disagree on it if two put it in opposite orders, each by more than any stated margin, and it's otherwise too close to tell if one is within that margin. Signs are counted likewise. A percentage is null where the mean size is within the margin. Agreement between methods doesn't show that they're right.", "quantities": [{"quantity": "the barrier from the start, in eV", "methods_and_checks": ["Plane-wave PAW DFT, with waves that fade out about a cutoff of 510 eV and end at 561, the one k-point (¼, ¼, ¼) and 0.01 eV of Gaussian smearing. A learned potential proposed each route, and r²SCAN and HSE06 each relaxed its ends and its elastic band, unless a member's note says otherwise. The other hybrids are single points on HSE06's path, and the other functionals on r²SCAN's. Each member has its own lowest route, so the partner atoms can differ, as well as what the series changes. A route has a start and an end. Each is this route's own local minimum, with the reactants or the products side by side, and their lowest form can lie well under it. A site alone was relaxed once from the clean stack's structure, with no search for lower forms. Against 10 measured activation energies of H₂'s reaction with dangling bonds and of the H's loss, with zero-point terms, HSE06 was 0.35 eV off on average (16% of their size). That missed our marks, but beat predicting no change between like cases. The others' mean misses were: HISS 0.36 eV (17%), r²SCAN 0.39 eV (18%). At the Si and Ge of a channel, its barriers counted from H₂ in the gas were on average 0.33 eV too low (21%), and its energies to free an H atom 0.48 eV too high (18%). Some of the measured barriers count from H₂ dissolved in the oxide, which could move that first error by 0.1 eV (6%) either way. Those are all in Si, SiGe, SiC or SiO₂, and no other material's, passivant's or step's energy was checked."], "members": [{"member": "25%: a vacancy of O, with Si₀.₇₅Ge₀.₂₅", "note": "In HSE06 and r²SCAN an atom over 5 Å away moves by over 0.4 Å between the ends, so the energies may include a change in the stack itself. The two paths differ in whether Hf239–O286 changes, so some of the functionals' spread may come from that.", "HSE06": 0.57, "HISS": 0.48, "r²SCAN": 0.62, "r²SCAN+rVV10": 0.62, "RPBE": 1.04}, {"member": "50%: a vacancy of O, with Si₀.₅Ge₀.₅", "note": "In HSE06 and r²SCAN an atom over 5 Å away moves by over 0.4 Å between the ends, so the energies may include a change in the stack itself. The two paths differ in whether Hf239–O286 and O190–Hf230 change, so some of the functionals' spread may come from that.", "HSE06": 0.46, "HISS": 0.37, "r²SCAN": 0.5, "r²SCAN+rVV10": 0.49, "RPBE": 0.93}], "agreement": {"margin": 0.05, "all methods": {"on_each_member's_sign": {"agree": 2, "disagree": 0}, "on_each_pair's_order": {"agree": 1, "disagree": 0}}, "HISS against HSE06": {"on_each_member's_sign": {"agree": 2, "disagree": 0}, "on_each_pair's_order": {"agree": 1, "disagree": 0}, "mean_difference": -0.09, "mean_absolute_difference_as_percent_of_the_mean_size": 17.5, "mean_absolute_difference_in_changes_between_members_as_percent_of_their_mean_size": 0.0}, "r²SCAN against HSE06": {"on_each_member's_sign": {"agree": 2, "disagree": 0}, "on_each_pair's_order": {"agree": 1, "disagree": 0}, "mean_difference": 0.045, "mean_absolute_difference_as_percent_of_the_mean_size": 8.7, "mean_absolute_difference_in_changes_between_members_as_percent_of_their_mean_size": 9.1}, "r²SCAN+rVV10 against HSE06": {"on_each_member's_sign": {"agree": 2, "disagree": 0}, "on_each_pair's_order": {"agree": 1, "disagree": 0}, "mean_difference": 0.04, "mean_absolute_difference_as_percent_of_the_mean_size": 7.8, "mean_absolute_difference_in_changes_between_members_as_percent_of_their_mean_size": 18.2}, "RPBE against HSE06": {"on_each_member's_sign": {"agree": 2, "disagree": 0}, "on_each_pair's_order": {"agree": 1, "disagree": 0}, "mean_difference": 0.47, "mean_absolute_difference_as_percent_of_the_mean_size": 91.3, "mean_absolute_difference_in_changes_between_members_as_percent_of_their_mean_size": 0.0}}}, {"quantity": "the reverse barrier, in eV", "methods_and_checks": ["Plane-wave PAW DFT, with waves that fade out about a cutoff of 510 eV and end at 561, the one k-point (¼, ¼, ¼) and 0.01 eV of Gaussian smearing. A learned potential proposed each route, and r²SCAN and HSE06 each relaxed its ends and its elastic band, unless a member's note says otherwise. The other hybrids are single points on HSE06's path, and the other functionals on r²SCAN's. Each member has its own lowest route, so the partner atoms can differ, as well as what the series changes. A route has a start and an end. Each is this route's own local minimum, with the reactants or the products side by side, and their lowest form can lie well under it. A site alone was relaxed once from the clean stack's structure, with no search for lower forms. Against 10 measured activation energies of H₂'s reaction with dangling bonds and of the H's loss, with zero-point terms, HSE06 was 0.35 eV off on average (16% of their size). That missed our marks, but beat predicting no change between like cases. The others' mean misses were: HISS 0.36 eV (17%), r²SCAN 0.39 eV (18%). At the Si and Ge of a channel, its barriers counted from H₂ in the gas were on average 0.33 eV too low (21%), and its energies to free an H atom 0.48 eV too high (18%). Some of the measured barriers count from H₂ dissolved in the oxide, which could move that first error by 0.1 eV (6%) either way. Those are all in Si, SiGe, SiC or SiO₂, and no other material's, passivant's or step's energy was checked."], "members": [{"member": "25%: a vacancy of O, with Si₀.₇₅Ge₀.₂₅", "note": "In HSE06 and r²SCAN an atom over 5 Å away moves by over 0.4 Å between the ends, so the energies may include a change in the stack itself. The two paths differ in whether Hf239–O286 changes, so some of the functionals' spread may come from that.", "HSE06": 2.63, "HISS": 2.98, "r²SCAN": 2.61, "r²SCAN+rVV10": 2.53, "RPBE": 2.24}, {"member": "50%: a vacancy of O, with Si₀.₅Ge₀.₅", "note": "In HSE06 and r²SCAN an atom over 5 Å away moves by over 0.4 Å between the ends, so the energies may include a change in the stack itself. The two paths differ in whether Hf239–O286 and O190–Hf230 change, so some of the functionals' spread may come from that.", "HSE06": 2.74, "HISS": 3.12, "r²SCAN": 2.7, "r²SCAN+rVV10": 2.62, "RPBE": 2.2}], "agreement": {"margin": 0.05, "all methods": {"on_each_member's_sign": {"agree": 2, "disagree": 0}, "on_each_pair's_order": {"agree": 0, "disagree": 0, "too_close_to_tell": 1}}, "HISS against HSE06": {"on_each_member's_sign": {"agree": 2, "disagree": 0}, "on_each_pair's_order": {"agree": 1, "disagree": 0}, "mean_difference": 0.365, "mean_absolute_difference_as_percent_of_the_mean_size": 13.6, "mean_absolute_difference_in_changes_between_members_as_percent_of_their_mean_size": 27.3}, "r²SCAN against HSE06": {"on_each_member's_sign": {"agree": 2, "disagree": 0}, "on_each_pair's_order": {"agree": 1, "disagree": 0}, "mean_difference": -0.03, "mean_absolute_difference_as_percent_of_the_mean_size": 1.1, "mean_absolute_difference_in_changes_between_members_as_percent_of_their_mean_size": 18.2}, "r²SCAN+rVV10 against HSE06": {"on_each_member's_sign": {"agree": 2, "disagree": 0}, "on_each_pair's_order": {"agree": 1, "disagree": 0}, "mean_difference": -0.11, "mean_absolute_difference_as_percent_of_the_mean_size": 4.1, "mean_absolute_difference_in_changes_between_members_as_percent_of_their_mean_size": 18.2}, "RPBE against HSE06": {"on_each_member's_sign": {"agree": 2, "disagree": 0}, "on_each_pair's_order": {"agree": 0, "disagree": 0, "too_close_to_tell": 1}, "mean_difference": -0.465, "mean_absolute_difference_as_percent_of_the_mean_size": 17.3, "mean_absolute_difference_in_changes_between_members_as_percent_of_their_mean_size": 136.4}}}, {"quantity": "the reaction energy, in eV", "methods_and_checks": ["Plane-wave PAW DFT, with waves that fade out about a cutoff of 510 eV and end at 561, the one k-point (¼, ¼, ¼) and 0.01 eV of Gaussian smearing. A learned potential proposed each route, and r²SCAN and HSE06 each relaxed its ends and its elastic band, unless a member's note says otherwise. The other hybrids are single points on HSE06's path, and the other functionals on r²SCAN's. Each member has its own lowest route, so the partner atoms can differ, as well as what the series changes. A route has a start and an end. Each is this route's own local minimum, with the reactants or the products side by side, and their lowest form can lie well under it. A site alone was relaxed once from the clean stack's structure, with no search for lower forms. Against 10 measured activation energies of H₂'s reaction with dangling bonds and of the H's loss, with zero-point terms, HSE06 was 0.35 eV off on average (16% of their size). That missed our marks, but beat predicting no change between like cases. The others' mean misses were: HISS 0.36 eV (17%), r²SCAN 0.39 eV (18%). At the Si and Ge of a channel, its barriers counted from H₂ in the gas were on average 0.33 eV too low (21%), and its energies to free an H atom 0.48 eV too high (18%). Some of the measured barriers count from H₂ dissolved in the oxide, which could move that first error by 0.1 eV (6%) either way. Those are all in Si, SiGe, SiC or SiO₂, and no other material's, passivant's or step's energy was checked."], "members": [{"member": "25%: a vacancy of O, with Si₀.₇₅Ge₀.₂₅", "note": "In HSE06 and r²SCAN an atom over 5 Å away moves by over 0.4 Å between the ends, so the energies may include a change in the stack itself. The two paths differ in whether Hf239–O286 changes, so some of the functionals' spread may come from that.", "HSE06": -2.06, "HISS": -2.51, "r²SCAN": -1.99, "r²SCAN+rVV10": -1.91, "RPBE": -1.2}, {"member": "50%: a vacancy of O, with Si₀.₅Ge₀.₅", "note": "In HSE06 and r²SCAN an atom over 5 Å away moves by over 0.4 Å between the ends, so the energies may include a change in the stack itself. The two paths differ in whether Hf239–O286 and O190–Hf230 change, so some of the functionals' spread may come from that.", "HSE06": -2.28, "HISS": -2.75, "r²SCAN": -2.2, "r²SCAN+rVV10": -2.13, "RPBE": -1.27}], "agreement": {"margin": 0.05, "all methods": {"on_each_member's_sign": {"agree": 2, "disagree": 0}, "on_each_pair's_order": {"agree": 1, "disagree": 0}}, "HISS against HSE06": {"on_each_member's_sign": {"agree": 2, "disagree": 0}, "on_each_pair's_order": {"agree": 1, "disagree": 0}, "mean_difference": -0.46, "mean_absolute_difference_as_percent_of_the_mean_size": 21.2, "mean_absolute_difference_in_changes_between_members_as_percent_of_their_mean_size": 9.1}, "r²SCAN against HSE06": {"on_each_member's_sign": {"agree": 2, "disagree": 0}, "on_each_pair's_order": {"agree": 1, "disagree": 0}, "mean_difference": 0.075, "mean_absolute_difference_as_percent_of_the_mean_size": 3.5, "mean_absolute_difference_in_changes_between_members_as_percent_of_their_mean_size": 4.5}, "r²SCAN+rVV10 against HSE06": {"on_each_member's_sign": {"agree": 2, "disagree": 0}, "on_each_pair's_order": {"agree": 1, "disagree": 0}, "mean_difference": 0.15, "mean_absolute_difference_as_percent_of_the_mean_size": 6.9, "mean_absolute_difference_in_changes_between_members_as_percent_of_their_mean_size": 0.0}, "RPBE against HSE06": {"on_each_member's_sign": {"agree": 2, "disagree": 0}, "on_each_pair's_order": {"agree": 1, "disagree": 0}, "mean_difference": 0.935, "mean_absolute_difference_as_percent_of_the_mean_size": 43.1, "mean_absolute_difference_in_changes_between_members_as_percent_of_their_mean_size": 68.2}}}, {"quantity": "the top's height over the separated reactants, with the site neutral, any molecule in the gas and any carrier at the band edge of the material that each member names, in eV", "methods_and_checks": ["Plane-wave PAW DFT, with waves that fade out about a cutoff of 510 eV and end at 561, the one k-point (¼, ¼, ¼) and 0.01 eV of Gaussian smearing. A learned potential proposed each route, and r²SCAN and HSE06 each relaxed its ends and its elastic band, unless a member's note says otherwise. The other hybrids are single points on HSE06's path, and the other functionals on r²SCAN's. Each member has its own lowest route, so the partner atoms can differ, as well as what the series changes. A route has a start and an end. Each is this route's own local minimum, with the reactants or the products side by side, and their lowest form can lie well under it. A site alone was relaxed once from the clean stack's structure, with no search for lower forms. Against 10 measured activation energies of H₂'s reaction with dangling bonds and of the H's loss, with zero-point terms, HSE06 was 0.35 eV off on average (16% of their size). That missed our marks, but beat predicting no change between like cases. The others' mean misses were: HISS 0.36 eV (17%), r²SCAN 0.39 eV (18%). At the Si and Ge of a channel, its barriers counted from H₂ in the gas were on average 0.33 eV too low (21%), and its energies to free an H atom 0.48 eV too high (18%). Some of the measured barriers count from H₂ dissolved in the oxide, which could move that first error by 0.1 eV (6%) either way. Those are all in Si, SiGe, SiC or SiO₂, and no other material's, passivant's or step's energy was checked."], "members": [{"member": "25%: a vacancy of O, with Si₀.₇₅Ge₀.₂₅", "note": "In HSE06 and r²SCAN an atom over 5 Å away moves by over 0.4 Å between the ends, so the energies may include a change in the stack itself. The two paths differ in whether Hf239–O286 changes, so some of the functionals' spread may come from that.", "HSE06": 0.5, "HISS": 0.37, "r²SCAN": 0.36, "r²SCAN+rVV10": 0.16, "RPBE": 1.3}, {"member": "50%: a vacancy of O, with Si₀.₅Ge₀.₅", "note": "In HSE06 and r²SCAN an atom over 5 Å away moves by over 0.4 Å between the ends, so the energies may include a change in the stack itself. The two paths differ in whether Hf239–O286 and O190–Hf230 change, so some of the functionals' spread may come from that.", "HSE06": 0.37, "HISS": 0.24, "r²SCAN": 0.23, "r²SCAN+rVV10": 0.03, "RPBE": 1.16}], "agreement": {"margin": 0.05, "all methods": {"on_each_member's_sign": {"agree": 1, "disagree": 0, "too_close_to_tell": 1}, "on_each_pair's_order": {"agree": 1, "disagree": 0}}, "HISS against HSE06": {"on_each_member's_sign": {"agree": 2, "disagree": 0}, "on_each_pair's_order": {"agree": 1, "disagree": 0}, "mean_difference": -0.13, "mean_absolute_difference_as_percent_of_the_mean_size": 29.9, "mean_absolute_difference_in_changes_between_members_as_percent_of_their_mean_size": 0.0}, "r²SCAN against HSE06": {"on_each_member's_sign": {"agree": 2, "disagree": 0}, "on_each_pair's_order": {"agree": 1, "disagree": 0}, "mean_difference": -0.14, "mean_absolute_difference_as_percent_of_the_mean_size": 32.2, "mean_absolute_difference_in_changes_between_members_as_percent_of_their_mean_size": 0.0}, "r²SCAN+rVV10 against HSE06": {"on_each_member's_sign": {"agree": 1, "disagree": 0, "too_close_to_tell": 1}, "on_each_pair's_order": {"agree": 1, "disagree": 0}, "mean_difference": -0.34, "mean_absolute_difference_as_percent_of_the_mean_size": 78.2, "mean_absolute_difference_in_changes_between_members_as_percent_of_their_mean_size": 0.0}, "RPBE against HSE06": {"on_each_member's_sign": {"agree": 2, "disagree": 0}, "on_each_pair's_order": {"agree": 1, "disagree": 0}, "mean_difference": 0.795, "mean_absolute_difference_as_percent_of_the_mean_size": 182.8, "mean_absolute_difference_in_changes_between_members_as_percent_of_their_mean_size": 7.7}}}]}